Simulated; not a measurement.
{"formula": "BaCaV2O7", "space_group": "Pnma", "property": "electronic permittivity and Born charges", "method": {"name": "HSE06 perturbation theory, with the ions held, on the structure from r²SCAN", "program": "dft", "known_error": "In our tests of HSE06 on 19 crystals without moments, the electronic permittivity was typically 2% from the measured one, and at worst 35% too low."}, "notes": ["The indices and the reflectance, at normal incidence, hold well below the gap and above the vibrations, and the polarisability is by Clausius and Mossotti's relation. A single permittivity is a mean over directions, and the single index and the reflectance follow from the mean electronic permittivity. The principal indices are listed lowest first, and the birefringence is their spread.", "Tensors have x along a and y in the plane of a and b, and a Born tensor is that of the atom at its site's listed position, with a row for each direction of the field. An element's sites are numbered in the structure's order.", "The structure's stability wasn't tested in HSE06.", "The remaining notes are on the crystal's structure and ground state.", "In our tests on thirteen oxides of pentavalent V, the gap in r²SCAN was from 13% narrower than the measured one to 30% wider, and more often wider."], "structure": {"cell": {"a": 15.481, "b": 5.786, "c": 7.418}, "sites": [["Ba", "4c", 0.2131, 0.25, 0.1376], ["Ca", "4c", 0.4463, 0.25, 0.3854], ["V", "4c", 0.1436, 0.25, 0.6615], ["V", "4c", 0.441, 0.25, 0.8051], ["O", "4c", 0.0369, 0.25, 0.559], ["O", "4c", 0.2237, 0.25, 0.5135], ["O", "4c", 0.3522, 0.25, 0.9261], ["O", "8d", 0.0587, 0.5197, 0.1596], ["O", "8d", 0.1545, 0.0164, 0.7969]], "relaxed_in": "r²SCAN", "starting_structure": "a calculated one from the Materials Project"}, "values": {"electronic_permittivity": 3.31, "refractive_index": 1.82, "principal_refractive_indices": [1.798, 1.813, 1.842], "birefringence": 0.044, "reflectance_below_the_gap": 0.084, "electronic_polarisability_Å3_per_formula_unit": 17.2, "electronic_permittivity_tensor": [[3.39, 0, 0], [0, 3.29, 0], [0, 0, 3.23]], "born_charges_e": [{"site": "Ba", "mean": 2.98, "tensor": [[3.3, 0, -0.42], [0, 2.7, 0], [-0.32, 0, 2.93]]}, {"site": "Ca", "mean": 2.58, "tensor": [[2.17, 0, 0.01], [0, 2.95, 0], [0.05, 0, 2.62]]}, {"site": "V1", "mean": 3.62, "tensor": [[3.94, 0, 0.38], [0, 3.7, 0], [-0.74, 0, 3.22]]}, {"site": "V2", "mean": 3.63, "tensor": [[3.89, 0, 0.43], [0, 3.47, 0], [-0.44, 0, 3.53]]}, {"site": "O1", "mean": -1.93, "tensor": [[-3.99, 0, 0.25], [0, -0.75, 0], [0.43, 0, -1.04]]}, {"site": "O2", "mean": -1.74, "tensor": [[-1.96, 0, 1.02], [0, -0.98, 0], [1.21, 0, -2.28]]}, {"site": "O3", "mean": -1.68, "tensor": [[-2.55, 0, 1.16], [0, -0.79, 0], [1.46, 0, -1.71]]}, {"site": "O4", "mean": -1.86, "tensor": [[-1.14, 0.06, 0.12], [-0.09, -2.5, -1.14], [0.01, -0.83, -1.93]]}, {"site": "O5", "mean": -1.87, "tensor": [[-1.26, 0.11, -0.23], [-0.01, -2.65, 1.05], [-0.03, 0.83, -1.71]]}]}, "ground_state": {"method": "r²SCAN", "program": "dft", "energy_above_hull_meV_per_atom": 0, "magnetic_order": "none"}, "run_times": {"this_property": ["HSE06 single point (44 atoms, 6 k-points): 26 s on 16 vCPUs (AMD EPYC).", "HSE06 DFPT permittivity and Born charges with their ground state (44 atoms, 6 k-points, further k-points of its own for the field's response): 1.9 min on 32 vCPUs (AMD EPYC).", "Together these used 67 vCPU-minutes."]}}